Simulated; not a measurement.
{"formula": "SrGa2SnO6", "space_group": "R-3", "property": "elastic stiffness", "method": {"name": "r²SCAN, from the stresses under strains of about 1% with the atoms relaxed, at 0 K", "program": "dft", "known_error": "In our tests of r²SCAN on semiconductors and insulators without moments, the bulk modulus was typically 6% from the measured one (167 crystals), and the shear modulus 4%, mostly too high (57)."}, "notes": ["The constants are the independent ones, in Voigt's notation, with x along a and y in the plane of a and b.", "The first three moduli are a polycrystal's, as Hill's means of Reuss's and Voigt's bounds, and they give the sound speeds and the Debye temperature. The hydrostatic bulk modulus is a single crystal's, in the limit of zero pressure. The minimum conductivity is Cahill's estimate of what vibrations alone would carry in the same solid fully disordered, at high temperature, and isn't the crystal's.", "An elastically stable crystal can still have unstable vibrations.", "The values leave out spin–orbit coupling.", "The remaining notes are on the crystal's structure and ground state.", "The gap in r²SCAN is typically 20 to 30% too narrow, by our tests."], "structure": {"cell": {"a": 5.214, "c": 17.738}, "sites": [["Sr", "3a", 0, 0, 0], ["Ga", "6c", 0, 0, 0.1785], ["Sn", "3b", 0, 0, 0.5], ["O", "18f", 0.0044, 0.3236, 0.8925]], "relaxed_in": "r²SCAN", "starting_structure": "a calculated one from the Open Quantum Materials Database"}, "values": {"bulk_modulus_GPa": 114, "shear_modulus_GPa": 55.7, "young_modulus_GPa": 144, "poisson_ratio": 0.29, "elastically_stable": true, "elastic_constants_GPa": {"C11": 270, "C12": 98.0, "C13": 45.9, "C33": 158, "C44": 31.6, "C14": -1.2, "C15": -12.5}, "density_g_per_cm3": 5.27, "hydrostatic_bulk_modulus_GPa": 108, "bulk_modulus_bounds_GPa": [108, 120], "shear_modulus_bounds_GPa": [47.6, 63.8], "universal_anisotropy_index": 1.8, "bulk_over_shear_modulus": 2.04, "young_moduli_along_x_y_z_GPa": [220, 220, 147], "linear_compressibilities_along_x_y_z_per_TPa": [2.08, 2.08, 5.12], "longitudinal_sound_speed_km_per_s": 5.97, "transverse_sound_speed_km_per_s": 3.25, "mean_sound_speed_km_per_s": 3.63, "debye_temperature_K": 449, "minimum_lattice_thermal_conductivity_W_per_m_K": 1.2}, "ground_state": {"method": "r²SCAN", "program": "dft", "energy_above_hull_meV_per_atom": 40, "magnetic_order": "none"}, "run_times": {"this_property": ["r²SCAN relaxation in a fixed cell for the elastic constants, 5 runs (10 atoms, 196 k-points): from 6 s (1 step) to 18 s (4 steps) on 16 vCPUs (AMD EPYC), summing to 68 s."]}}